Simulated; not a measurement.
{"film": "amorphous In–Ga oxide (In:Ga = 1:2)", "defect": "one added O", "series": "Added O atoms in amorphous In–Ga oxide (In:Ga = 1:2), from site to site", "method": "Plane-wave PAW DFT in our DFT code, at the one k-point (¼, ¼, ¼) and at the film's own fixed lattice. r²SCAN found the structures, with the middle of a smooth cutoff at 330 eV in the searches and then at 540 eV. HSE06, DD-PBE0 and HISS are single points at those structures, at 510 eV. DD-PBE0 has 1/ε∞ = 0.284 of exact exchange, by the film's calculated ε∞, and HISS is a double range-separated hybrid. An even number of electrons was relaxed without spin, and then tested for a lower magnetic state in r²SCAN, but in the hybrids only at a peroxide's saddles with a narrow gap. \"HSE06, relaxed\" is no single point, but has each structure converged again in HSE06. At each charge DFT relaxed starting structures about the site. Where a first round of those gave a form of the wanted sort, with an even number of electrons, a learned potential proposed more. The lowest form of that sort was taken, which needn't be the lowest in the cell. Where hops were searched, it then settled, step by step, into any lower minimum that it reaches with its charge kept, either over less than 0.2 eV or, if that minimum is no hop away, by a way no higher than its lowest hop. The film wasn't annealed about it. At −2 the added O is an oxide ion like the rest, and is taken to be the one that is left over when all O are matched to the perfect film's sites by the least movement. At 0 two O are bonded, as a peroxide. The first starts lay within about 3.5 Å of the chosen O, and were followed wherever they relaxed to. The charge −1, which has one hole within 4.2 Å of the added O, was searched from their forms. A single hole counts as trapped if two atoms have at least 0.45 of its spin in r²SCAN, by Hirshfeld's moments. r²SCAN tends to spread a hole, and to distort the film too little about it. It may find none where a hybrid would, and the hybrids' single points may bind one too weakly. That, or a missed form, would make the correlation energy U too low. So a hole was also relaxed in HSE06 directly, with the metals pushed back from one O near the defect, and the spin set there. It began from r²SCAN's lowest minimum, or from the form with no hole, and r²SCAN's starts may include its result. In \"HSE06, relaxed\", levels and comparisons between sites take the lower of the two forms, unless that hole went over 4.2 Å away. Where it's over 0.1 eV the lower, those comparisons leave out the other methods' values that involve this charge, as a film's means always do. They leave out those values in every method where HSE06's hole didn't stay at the defect, and r²SCAN's lies over 0.2 eV above one that spread or went elsewhere. A formation energy has the Fermi level at the same method's conduction edge, counts O from ½O₂ at rest, and has Kumagai and Oba's correction for a charge's images. A level (q/q′) is the Fermi level at which those charges' lowest forms tie. Unless they say otherwise, levels are counted from the same method's conduction edge in the perfect cell, with its atoms at rest, so a positive one is in the band. The valence edge is that cell's highest filled level, and a level under it means that the holes would rather be in the band. Two charges' forms may lie at different places, and what is calculated from both then includes the energy of that move. The edges are from a 2×2×2 mesh through Γ. Electrons that spread over more than a quarter of the atoms are the band's, and give no value. Atoms' charges and spins, lengths and harmonic wavenumbers are r²SCAN's, the last with all but the defect's own atoms held. A free energy adds the ideal gases, those atoms' modes and an O₂'s spin states, less the chosen O's three modes for each O of the film that those atoms include or replace, and no other change in the film's vibrations or edges. To see whether the glass itself had relaxed, each of r²SCAN's forms was undone and relaxed, which can miss a gain. A form one hop away wasn't, and may include one. It's the end of a hop that was recorded, and others may end lower. In, Ga and Zn count as bonded to O, F or N within 2.65, 2.35 and 2.5 Å, and to Cl within 0.35 more. Two anions are bonded within 2.1 Å, or 2.3 with Cl. A metal's count of O leaves out an added O₂. Its bond to O is broken or made if it passes that length by 0.15 Å on both sides. Coordinates are in Å from the middle of the defect's anions, or from the O that has most of a lone hole, as are a form's distances to the chosen site and to other forms. The film's change leaves out any atom that is added or taken out, with its bonds.", "film's_making": "The film is modelled by 8 cubic, periodic and stoichiometric cells of 180 atoms, with no surface and no hydrogen of their own. A learned potential cooled each from a melt, at 10 K/ps from 1,900 to 700 K, at no pressure. r²SCAN relaxed the cells to zero pressure, though a cube keeps a shear stress of about 1 GPa, and aged them: it put a vacancy (neutral, and +2) or a proton at each O, or a hydride beside each metal atom, relaxed, undid that and relaxed again, and kept any form that was over 0.04 eV lower with no O–O or metal–metal bond. A wider search can still find lower ones. A sputtered or ALD film isn't made so, and its structure may differ.", "known_errors": "At 30 sites of ten such defects in three compositions, r²SCAN's search was repeated with up to twice the starts and other random shakes. Of their 55 forms, 51 kept their energy within 0.05 eV. The other four differed by 0.3 to 0.5 eV (20 to 35% of r²SCAN's mean gap), two each way, so a search can miss a lower form. In cells four times as large, relaxed again in r²SCAN at the lower cutoff and with no new search, 55 formation energies moved by 0.13 eV, and 39 levels by 0.12 (root mean squares; both about 9% of that gap). Those of charged added O, of two holes and of two trapped electrons moved by up to 0.5. At the same structures, 16 r²SCAN levels differed in VASP by 0.04 eV, and 47 formation energies by 0.08 (root mean squares; 3 and 6% of that gap). From each method's conduction edge, 27 two-electron levels of added O, and of N, F or Cl in an O's place, lay on average 0.60 eV higher in r²SCAN than in the RPA with G₀W₀'s edge, and 0.42 higher in HSE06 (20 and 14% of G₀W₀'s gap). DD-PBE0's and HISS's differed from the RPA's by 2 and 4% of it (root mean squares).", "lab_check": "No energy or level of this defect in an amorphous film was compared with a measurement, so those and their trends with composition are unchecked. We found no sound measured energy of a peroxide of In, Ga or Zn. In crystals, the enthalpies of making Li₂O₂, SrO₂ and BaO₂ from their metals' oxides and O₂ were compared with measured ones, at 298 K and with r²SCAN's harmonic modes. HSE06's were too high by 0.29 eV for each added O (a root mean square; 49% of their size), which misses our bar of 0.2 eV, DD-PBE0's by 49%, HISS's by 41% and r²SCAN's by 27%. HSE06's changes between metals were off by 17% of the measured changes, within our bar of 50%. HSE06's gap of amorphous InGaZnO₄ is 21% under measured ones, and DD-PBE0's and HISS's are 8 to 9% over.", "cell": {"atoms": "In24 Ga48 O108", "side_Å": 12.97, "film's_density_g/cm³": 5.82}, "site": "cell 3, site 99, an O that was chosen at random, apart from its cell's others", "cell's_gap_eV": {"r²SCAN": 1.88, "HSE06": 2.96, "DD-PBE0": 3.99, "HISS": 3.95, "HSE06, relaxed": 3.03}, "calculated_static_permittivity_in_the_correction": 12.8, "charges": [{"charge": "0", "starting_structures": "54", "it_is": "a peroxide ion", "bonds": ["O–O at 1.470 Å"], "its_anions": [{"atom": "O", "its_metals_(and_how_many_O_each_has)": "Ga at 1.97 Å (5 O), Ga at 1.99 Å (5 O)", "Bader_charge_e": -0.75}, {"atom": "O", "its_metals_(and_how_many_O_each_has)": "Ga at 2.13 Å (5 O), In at 2.23 Å (5 O)", "Bader_charge_e": -0.7}], "from_the_chosen_site_Å": 2.67, "film's_change": {"furthest_move": "O by 0.49 Å", "bonds_broken": "1 In–O", "bonds_made": "1 Ga–O"}, "atoms_within_3.5_Å_xyz": "O 0.70 0.01 0.23; O -0.70 -0.01 -0.23; Ga 1.47 0.80 -1.39; Ga 0.89 -0.67 2.09; In -1.74 1.21 1.32; Ga -0.93 -1.00 -2.10; O -0.86 -0.13 2.57; O 0.71 -0.29 -2.69; O 0.44 2.37 -1.54; O -0.46 -2.65 -1.34; Ga -1.42 2.09 -1.66; O -2.25 0.41 -2.05; O 3.04 0.41 -0.46; O 0.67 -2.51 1.94; O -1.95 2.73 -0.06; O 1.70 0.93 2.80", "its_own_atoms'_wavenumbers_cm⁻¹": [901, 556, 450, 320, 265, 194], "highest_filled_Kohn–Sham_level,_where_it's_over_the_valence_edge_and_lies_at_the_defect,_from_the_conduction_edge_eV": {"r²SCAN": -1.68, "HSE06, relaxed": -2.73}, "formation_energy_eV": {"r²SCAN": 1.04, "HSE06": 1.15, "DD-PBE0": 1.13, "HISS": 1.03, "HSE06, relaxed": 1.14}, "to_add_for_a_free_energy_eV": {"against": "0.2 bar of O₂"}}, {"charge": "−1", "starting_structures": "8, of which 1 trapped their charge on other atoms", "its_anions": [{"atom": "O", "its_metals_(and_how_many_O_each_has)": "Ga at 2.03 Å (5 O), Ga at 2.14 Å (5 O), In at 2.21 Å (7 O)", "Bader_charge_e": -0.95, "spin": 0.62}], "atoms_with_at_least_0.1_of_the_hole's_spin": [{"atom": "O", "its_metals_(and_how_many_O_each_has)": "Ga at 2.03 Å (5 O), Ga at 2.14 Å (5 O), In at 2.21 Å (7 O)", "Bader_charge_e": -0.95, "spin": 0.62, "is_the_defect's_own_atom": true}, {"atom": "O", "its_metals_(and_how_many_O_each_has)": "Ga at 1.86 Å (5 O), Ga at 1.90 Å (5 O), In at 2.13 Å (7 O)", "Bader_charge_e": -1.14, "spin": 0.29, "from_the_first_Å": 2.18, "is_the_defect's_own_atom": false}], "from_the_chosen_site_Å": 2.17, "film's_change": {"furthest_move": "O by 0.58 Å", "move_over_0.5_Å": "1 O", "bonds_made": "1 Ga–O"}, "atoms_within_3.5_Å_xyz": "O 0.00 0.00 0.00; Ga -1.01 1.74 -0.27; Ga 1.63 0.35 -1.35; O -0.98 -1.69 -0.97; In 0.46 -2.09 0.54; O 0.76 2.01 -1.07; O -0.80 1.82 1.65; Ga -1.00 0.13 2.42; O 2.26 -1.24 -0.60; O -2.50 0.68 -0.95; Ga -2.62 -1.08 -0.32; O 0.14 -1.34 2.52; O 0.80 -0.33 -2.90; O -2.52 -0.73 1.55; Ga -0.96 -1.14 -2.79", "formation_energy_eV": {"r²SCAN": 0.43, "HSE06": 0.67, "DD-PBE0": 0.23, "HISS": 0.29, "HSE06, relaxed": 0.64}, "of_which_the_images'_correction_in_r²SCAN_eV": 0.09, "the_hole_as_it_relaxed_in_HSE06_directly,_with_that_method's_lengths_and_spins": {"its_anions": [{"atom": "O", "its_metals_(and_how_many_O_each_has)": "Ga at 2.04 Å (5 O), Ga at 2.17 Å (5 O), In at 2.20 Å (7 O)", "spin": 0.67}], "atoms_with_at_least_0.1_of_the_hole's_spin": [{"atom": "O", "its_metals_(and_how_many_O_each_has)": "Ga at 2.04 Å (5 O), Ga at 2.17 Å (5 O), In at 2.20 Å (7 O)", "spin": 0.67, "is_the_defect's_own_atom": true}, {"atom": "O", "its_metals_(and_how_many_O_each_has)": "Ga at 1.86 Å (5 O), Ga at 1.89 Å (5 O), In at 2.13 Å (7 O)", "spin": 0.26, "from_the_first_Å": 2.16, "is_the_defect's_own_atom": false}], "from_the_chosen_site_Å": 2.18, "from_the_other_charges'_forms_Å": {"0": 3.1, "−2": 0.6}, "film's_change": {"furthest_move": "O by 0.58 Å", "move_over_0.5_Å": "1 O", "bonds_made": "1 Ga–O"}, "formation_energy_eV": {"HSE06, relaxed": 0.64}}}, {"charge": "−2", "starting_structures": "39", "it_is": "an oxide ion", "its_anions": [{"atom": "O", "its_metals_(and_how_many_O_each_has)": "Ga at 1.94 Å (5 O), Ga at 1.96 Å (5 O), In at 2.15 Å (7 O), Ga at 2.20 Å (5 O)", "Bader_charge_e": -1.34}], "from_the_chosen_site_Å": 2.65, "film's_change": {"furthest_move": "O by 0.90 Å", "move_over_0.5_Å": "4 O", "bonds_broken": "1 Ga–O", "bonds_made": "1 Ga–O"}, "atoms_within_3.5_Å_xyz": "O 0.00 0.00 0.00; Ga -0.42 0.22 1.88; Ga -0.58 1.75 -0.65; In 0.87 -1.96 0.00; Ga -1.90 -0.96 -0.54; O -0.39 2.07 1.29; O -0.64 -1.88 -1.56; O -2.14 -0.68 1.28; O -2.06 0.68 -1.44; O 0.61 -1.37 2.14; O 1.20 1.95 -1.43; Ga 2.16 0.46 -1.99; O 2.65 -1.08 -1.10", "its_own_atoms'_wavenumbers_cm⁻¹": [595, 508, 343], "highest_filled_Kohn–Sham_level,_where_it's_over_the_valence_edge_and_lies_at_the_defect,_from_the_conduction_edge_eV": {"HSE06": -2.41, "DD-PBE0": -3.44, "HISS": -3.38, "HSE06, relaxed": -2.45}, "formation_energy_eV": {"r²SCAN": -0.72, "HSE06": -0.84, "DD-PBE0": -1.73, "HISS": -1.72, "HSE06, relaxed": -0.91}, "of_which_the_images'_correction_in_r²SCAN_eV": 0.4, "to_add_for_a_free_energy_eV": {"against": "0.2 bar of O₂", "100 °C": 0.4}}], "between_the_charges'_forms_in_r²SCAN_Å": {"0 and −1": 3.1, "0 and −2": 3.5, "−1 and −2": 0.6}, "levels_from_the_conduction_edge_eV": {"(0/−2)": {"r²SCAN": -0.88, "HSE06": -1.0, "DD-PBE0": -1.43, "HISS": -1.38, "HSE06, relaxed": -1.02}, "(0/−1)": {"r²SCAN": -0.6, "HSE06": -0.48, "DD-PBE0": -0.89, "HISS": -0.74, "HSE06, relaxed": -0.51}, "(−1/−2)": {"r²SCAN": -1.15, "HSE06": -1.51, "DD-PBE0": -1.96, "HISS": -2.01, "HSE06, relaxed": -1.54}}, "those_levels_over_the_valence_edge_eV": {"(0/−2)": {"r²SCAN": 1.0, "HSE06": 1.96, "DD-PBE0": 2.57, "HISS": 2.57, "HSE06, relaxed": 2.0}, "(0/−1)": {"r²SCAN": 1.27, "HSE06": 2.48, "DD-PBE0": 3.1, "HISS": 3.21, "HSE06, relaxed": 2.52}, "(−1/−2)": {"r²SCAN": 0.73, "HSE06": 1.45, "DD-PBE0": 2.03, "HISS": 1.94, "HSE06, relaxed": 1.49}}, "correlation_energy_U,_the_second_electron's_level_less_the_first's_eV": {"r²SCAN": -0.54, "HSE06": -1.03, "DD-PBE0": -1.07, "HISS": -1.27, "HSE06, relaxed": -1.04}, "stablest_of_these_charges_at_the_conduction_edge,_before_any_hop": {"r²SCAN": "−2", "HSE06": "−2", "DD-PBE0": "−2", "HISS": "−2", "HSE06, relaxed": "−2"}, "those_methods_agree_on_it": true, "note_on_the_runs": "A run of rough relaxations has up to four, with the time of all and the steps of the longest.", "run_times": ["rough r²SCAN relaxations of a search, in our DFT code, 37 runs (180 to 181 atoms): 142 to 1,443 s each on 4 vCPUs (AMD EPYC, Intel Xeon).", "relaxations with a learned potential, and not DFT, 2 runs (181 atoms): 7 to 8 s each on one shared H100.", "r²SCAN relaxation and single point, in our DFT code, 4 runs (180 to 181 atoms): 154 to 466 s each on 8 vCPUs (AMD EPYC, Intel Xeon).", "single points in HSE06, DD-PBE0, HISS, with the search for lower states, in our DFT code, 3 runs (181 atoms): 39 to 107 s each on one H100.", "HSE06 relaxation and single point, in our DFT code, 4 runs (181 atoms): 22 to 53 s each on one H100.", "r²SCAN force constants by finite differences, in our DFT code, 3 runs (180 to 181 atoms): 241 to 1,120 s each on 8 vCPUs (AMD EPYC, Intel Xeon).", "the molecule O₂ in each method, in our DFT code (2 atoms): 44 s on one H200.", "rough r²SCAN relaxations of a search, in our DFT code (180 atoms): 57 s on 8 vCPUs (AMD EPYC).", "single points in HSE06, DD-PBE0, HISS, with the search for lower states, in our DFT code (180 atoms): 37 s on one H200.", "HSE06 relaxation and single point, in our DFT code (180 atoms): 19 s on one H200.", "single points in r²SCAN, HSE06, DD-PBE0, HISS, with the search for lower states, in our DFT code (180 atoms): 122 s on one H200.", "single points in HSE06, with the search for lower states, in our DFT code (180 atoms): 35 s on one H200."]}